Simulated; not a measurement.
{"material": "amorphous Si₅₅La₂₅Ti₂₀ oxide", "nominal_atomic_percent": {"La": 8.7, "O": 65.22, "Si": 19.13, "Ti": 6.96}, "how_its_cells_were_made": "The learned potential PET-MAD-S 1.6 cooled 6 melts of about 100 atoms (starting temperature 3600 to 4200 K) at 79 to 93 K/ps, with its pressure corrected to DFT's, to 45% of their starting temperature, and then to 300 K in a few ps. VASP, in r²SCAN+rVV10 without spin, then relaxed each glass's atoms and volume at 0 K. Springs kept the hot anions from pairing. So fast a quench leaves more disorder than a real glass has, and the composition may really crystallise or unmix.", "cell": "Number 3 of 6. One cell's values scatter about the glass's.", "atoms_in_the_cell": {"La": 8, "O": 64, "Si": 19, "Ti": 7}, "structure": {"method": "A learned potential's quench, last relaxed in r²SCAN+rVV10 by our DFT code.", "cubic_cell_side_angstrom": 11.162, "positions_angstrom": {"La": [[1.62, 5.39, 0.61], [8.62, 0.89, 7.14], [0.51, 10.92, 5.72], [6.31, 8.42, 7.99], [0.93, 2.98, 8.23], [8.31, 9.75, 10.89], [5.62, 8.59, 4.11], [4.78, 4.28, 9.12]], "O": [[0.98, 9.46, 3.81], [2.72, 7.65, 7.84], [4.61, 5.91, 7.52], [4.71, 8.22, 6.28], [9.33, 5.92, 3.01], [8.28, 0.82, 4.93], [1.22, 3.83, 6.15], [7.97, 7.63, 9.88], [1.0, 1.99, 4.08], [11.16, 0.75, 1.27], [1.81, 0.51, 9.8], [10.82, 0.71, 8.39], [5.17, 8.92, 1.45], [3.62, 2.11, 10.61], [8.64, 4.65, 6.17], [9.62, 9.31, 4.3], [3.79, 10.72, 0.1], [6.54, 2.67, 0.2], [7.52, 6.4, 7.35], [1.62, 5.23, 9.26], [4.66, 2.15, 1.89], [0.76, 6.26, 3.41], [2.21, 1.02, 6.57], [3.4, 3.05, 7.68], [1.0, 8.36, 5.99], [4.26, 0.25, 8.82], [3.12, 8.49, 3.38], [7.72, 6.0, 0.83], [8.25, 0.62, 9.87], [0.13, 7.39, 8.33], [7.95, 8.32, 2.46], [11.04, 6.42, 10.77], [3.54, 2.55, 4.83], [10.51, 4.05, 4.36], [11.01, 10.11, 10.47], [3.95, 4.42, 0.33], [4.93, 1.26, 6.53], [8.45, 10.87, 2.51], [5.63, 6.57, 10.47], [0.75, 3.08, 10.74], [1.64, 9.77, 1.33], [7.2, 6.38, 4.54], [9.72, 9.83, 6.79], [7.39, 4.92, 9.57], [2.89, 0.06, 3.21], [6.6, 10.82, 7.76], [8.68, 2.95, 8.42], [9.43, 7.22, 5.78], [9.25, 2.72, 0.1], [6.18, 2.16, 8.7], [2.36, 2.91, 1.83], [2.87, 6.62, 5.38], [7.11, 1.85, 2.75], [10.31, 5.04, 8.53], [11.05, 4.23, 1.89], [7.42, 8.86, 5.86], [10.6, 1.95, 6.1], [6.05, 9.54, 10.26], [6.22, 0.16, 0.92], [3.14, 7.07, 0.94], [5.69, 6.55, 2.5], [6.16, 10.72, 3.8], [10.2, 9.37, 1.57], [1.18, 9.77, 8.12]], "Si": [[9.1, 9.43, 2.8], [0.2, 10.36, 0.92], [3.74, 6.99, 6.73], [2.24, 9.78, 2.85], [3.67, 2.95, 0.86], [8.15, 6.18, 5.84], [3.48, 2.01, 6.41], [0.21, 6.06, 9.26], [9.02, 8.8, 5.75], [3.38, 0.59, 10.1], [5.53, 0.84, 7.98], [0.56, 10.84, 9.18], [7.27, 6.29, 10.47], [1.25, 8.23, 7.59], [10.71, 5.13, 3.2], [7.44, 0.5, 3.62], [5.26, 10.12, 0.37], [0.25, 3.01, 5.2], [6.19, 1.72, 1.44]], "Ti": [[8.6, 4.74, 8.02], [2.69, 1.88, 3.41], [10.87, 2.61, 0.85], [7.65, 6.46, 2.61], [7.9, 2.34, 10.07], [4.84, 7.09, 0.98], [1.68, 7.58, 4.4]]}}, "density": {"method": "The volume that VASP's r²SCAN+rVV10 gave after the learned potential's quench.", "known_error": "It was 4% from the measured density (root mean square) in 45 oxide glasses and dense films.", "g_per_cm3": 3.59}, "thermal_conductivity": {"method": "Calculated by the harmonic theory of Allen and Feldman, in r²SCAN+rVV10 without spin, by our plane-wave PAW DFT code. That relaxed the cell's atoms again at its volume, to 0.003 eV/Å, and found its force constants by perturbation theory, at 500 eV and Γ. They were interpolated to 4×4×4 wavevectors, with the long-ranged forces of the Born charges. A mode's diffusivity sums its couplings to the others by the heat flux, and we gave that sum's delta function a Gaussian's standard deviation of 1.3 meV, which is four spacings of the lower half of the modes. The modes have Bose–Einstein statistics, and the structure is frozen at every temperature. Anharmonicity, the long free paths of sound waves, any electrons' heat and a film's interfaces are left out.", "known_error": "It usually reads low, and it failed its check on films. For about 55 bulk oxide glasses at room temperature, it gave a median 0.8 of the measured value, and 0.65 to 1.1 for eight in ten. About a quarter of those were measured as diffusivities, which we multiplied by our own heat capacities. For 19 oxide and nitride films the median was 0.8 too, but that range was 0.5 to 1.6, and it predicted the changes between one laboratory's films no better than assuming none. In–Zn and In–Ga–Zn oxides read 0.45 to 0.75, and no oxide of Hf or Zr could be checked. Other temperatures are nearly unchecked, and the cold values can be much lower still, as Si₃N₄'s was at 100 K.", "cautions": ["Some of these results are doubtful; see the notes after them."], "at_300_k_w_per_m_k": 0.686, "along_x_y_and_z_at_300_k_w_per_m_k": [0.647, 0.67, 0.739], "by_temperature_w_per_m_k": {"100 K": 0.37, "150 K": 0.493, "200 K": 0.578, "250 K": 0.639, "300 K": 0.686, "400 K": 0.749, "500 K": 0.789, "600 K": 0.815}, "notes_on_the_results": {"cautions": ["In this cell, some interpolated modes away from Γ are imaginary, and are left out."]}}, "dielectric_response": {"method": "Perturbation theory in r²SCAN+rVV10 by our DFT code, on a shifted 2×2×2 mesh, with the ions' part from the harmonic modes at Γ. One soft mode can dominate that part in a cell.", "known_error": "These weren't themselves checked against measurements. In 356 oxide cells both constants were a median 2% above those of a method in VASP, whose static constant erred by about 25% against measured oxides. That one was 1.6 to 1.8 times too high for five of nine films with much La or Zr, and only 0.4 to 0.6 of the four highest measured constants, those of Nb₂O₅, SrTa₂O₆, LaLuO₃ and a bismuth borate.", "electronic_dielectric_constant": 3.1, "static_dielectric_constant": 9.89, "mean_born_charges_e": {"La": 4.01, "O": -1.96, "Si": 3.37, "Ti": 4.2}}, "run_times": ["r²SCAN+rVV10 relaxation, perturbation theory with a field and Allen–Feldman sums in our DFT code (98 atoms): 532 s on 16 vCPUs (AMD EPYC)."]}